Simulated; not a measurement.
{"formula": "CsCuUTe4", "space_group": "P2_1/m", "property": "orbital make-up of the electronic states", "method": {"name": "r²SCAN+rVV10, with Löwdin's projections of the states", "program": "our DFT code", "known_error": "In our tests on 61 crystals, our DFT code and VASP agreed within 0.05 eV on a centre and 1 point on a share nine times in ten, but another choice of orbitals often changes a share by 10 to 60% of itself, and typically moves a centre by 0.1 eV, or by 0.3 for an early metal's d and 0.7 for a metal's p."}, "notes": ["Our DFT code projects the states on free atoms' orbitals, made orthogonal by Löwdin's method, and our own script averages over energy, so counts and shares are approximate.", "A shell's centre is the mean energy of the middle 80% of its filled states, over all its element's atoms, and its marks are the means around their 10% and 90% points. Its count includes its share of the bonds, so a formally empty shell has one too.", "Energies are from the Fermi level, and states are counted down to −12 eV, or −17 for Cs 5p, U 6d, Te 5s and Te 5p. A shell may have gaps between its marks, so its centre is a mean and needn't be a level. Weight in a distant band can pull a mark far out, and the centre too.", "In reality the 5f states of U are much changed by spin–orbit coupling and by correlation, which are left out, so their figures are only a rough guide.", "Densities of states are of both spins, and are converged to about 5%, except beside narrow peaks and in dips. Those at the Fermi level are averaged over about 0.1 eV, so beside a steep edge they take in its tail.", "The empty d shell of Cs isn't projected on, though those of Ca, Sr and Ba are. So the other atoms' figures take in part of that weight, and can read up to about a fifth higher than they would beside one of those three.", "The rest of the states lies in shells that aren't named, such as most elements' outer s, or in no orbital, as between the atoms. Most metals' empty p shells aren't projected on, so their neighbours' counts and shares take in part of that weight.", "The d shell of U is wide enough to take in part of the neighbours' states, so its weight in the filled states and at the Fermi level can be too high.", "These states are calculated without spin–orbit coupling, which would split Cs 5p and Te 5p.", "The remaining notes are on the crystal's structure and ground state.", "A partly filled 5f shell has several states in r²SCAN, and a calculation can end in one that is up to 0.1 eV per atom above the lowest, with another gap and another ranking of the magnetic orders. In our tests, r²SCAN's volumes for metals with moments on uranium ran from 4% too small to 7% too large.", "DFT can miss strong correlation in the 5f bands of uranium, so the real states at the Fermi level may be quite different.", "r²SCAN+rVV10 can give a metal moments that are too large, or that the real one lacks, and can choose the wrong order."], "caution": "The crystal's structure or ground state is in some doubt; see the notes after the results.", "values": {"filled_shells": {"Cs 5p": {"electrons_per_atom": 6.0, "centre_eV": -8.66, "lower_mark_eV": -8.9, "upper_mark_eV": -8.4}, "Cu 3d": {"electrons_per_atom": 9.7, "centre_eV": -2.54, "lower_mark_eV": -3.4, "upper_mark_eV": -1.1}, "U 6d": {"electrons_per_atom": 2.6, "centre_eV": null, "lower_mark_eV": null, "upper_mark_eV": -0.9}, "U 5f": {"electrons_per_atom": 2.9, "centre_eV": -0.78, "lower_mark_eV": -2.0, "upper_mark_eV": -0.3}, "Te 5s": {"electrons_per_atom": 1.8, "centre_eV": -10.81, "lower_mark_eV": -12.1, "upper_mark_eV": -7.7}, "Te 5p": {"electrons_per_atom": 4.4, "centre_eV": -2.3, "lower_mark_eV": -4.5, "upper_mark_eV": -0.6}}, "states_at_the_fermi_level_per_eV_per_atom": 0.16, "mean_states_per_eV_per_atom_in_ranges_from_the_fermi_level": {"−1.5 to 0 eV": 1.03, "−0.3 to 0 eV": 0.39, "0 to 0.3 eV": 0.21, "0 to 1.5 eV": 0.59}, "shares_at_the_fermi_level_percent": {"Te 5p": 52, "U 5f": 30, "Cu 3d": 9, "U 6d": 4, "Te 5s": 3, "the rest": 3}, "states_at_the_fermi_level_per_eV_per_atom_of_its_element": {"Cu 3d": 0.095, "U 6d": 0.039, "U 5f": 0.33, "Te 5s": 0.008, "Te 5p": 0.14}}, "structure": {"cell": {"a": 7.524, "b": 6.235, "c": 10.415, "beta": 107.28}, "sites": [["Cs", "2e", 0.211, 0.25, 0.0455], ["Cu", "2e", 0.727, 0.25, 0.6617], ["U", "2e", 0.276, 0.25, 0.558], ["Te", "2e", 0.5457, 0.25, 0.8307], ["Te", "2e", 0.5708, 0.25, 0.4101], ["Te", "4f", 0.011, 0.5058, 0.695]], "relaxed_in": "r²SCAN+rVV10", "starting_structure": "a calculated one from the Alexandria database"}, "ground_state": {"method": "r²SCAN+rVV10", "program": "our DFT code", "energy_above_hull_meV_per_atom": 48, "magnetic_order": "antiferromagnetic"}, "notes_on_the_results": {"notes": ["Part of U 6d lies far down, among the s bands, which pull its lower mark down to −10.7 eV, and can pull its centre too, which comes out at −3.42 eV, so neither is given as a value.", "Within 1.5 eV of the Fermi level the density of states, per eV and atom and averaged over about 0.1 eV, is highest (1.44) at −0.60 eV. Within 1.5 eV of the Fermi level it is lowest (0.16) at the Fermi level.", "The remaining notes are on the crystal's structure and ground state.", "The ground state's moments on uranium are the spins alone, without the orbital moments that spin–orbit coupling brings. The real moments on uranium, and their order, may be quite different, and in many such metals they vanish.", "In its magnetic order, a distortion strains the crystal by up to 0.9% and shifts atoms by up to 0.08 Å, which is averaged out in the structure that is given."]}, "run_times": {"this_property": ["Our DFT code, r²SCAN+rVV10 single point with density of states (28 atoms, 4×4×4 k-mesh, 7×7×7 k-mesh for the density of states, spin-polarised): 29 min on 16 vCPUs (Intel Xeon)."]}}